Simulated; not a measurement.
{"formula": "Zr5Bi3", "space_group": "P6_3/mcm", "property": "relaxed structure and formation energy", "method": {"name": "r²SCAN", "program": "dft", "known_error": "On compounds other than oxides and halides in our tests, it missed measured formation enthalpies by 0.06 eV per atom and volumes by 1.6% on average. Its competing phases and elements may have used any of our builds. Put on one zero, their energies agreed within 0.13 meV per atom in nine of ten, but about one magnetic run in fifty ended in another state."}, "notes": ["A learned potential took the relaxation's first steps, and DFT finished it. No distortion of lower symmetry was looked for, except any that an order of spins or orbitals brings, so the crystal may be unstable against one.", "The values with spin–orbit coupling rest on a further run, with no atom moved and the spins started along c. All the others leave it out. In our tests on four compounds of Pb, formation energies lay 0.12 eV per atom below measured enthalpies on average without the coupling, and 0.03 below with it.", "The hull is built from a list of measured and predicted phases of these elements, in the same method. Most of those were relaxed by a learned potential and then loosely by DFT, which in a few left the potential's cell as it was.", "In our tests the cohesive energies of 22 transition metals missed by 0.4 eV per atom on average, and a compound carries its elements' errors in proportion.", "Without spin–orbit coupling, which lowers free atoms of Tl, Pb, Bi and Po, the cohesive energy is too high.", "The states at the Fermi level are averaged over about 0.1 eV.", "A label such as Zr1 counts that element's sites, in the structure's order.", "The formation energy is relative to ω-Zr (lower in r²SCAN than its usual form) and rhombohedral Bi.", "The relaxed crystal is itself among the listed phases, one from the Materials Project."], "caution": "Some of these results are doubtful; see the notes after them.", "values": {"formation_energy_eV_per_atom": -0.402, "energy_above_hull_meV_per_atom": 39, "cohesive_energy_eV_per_atom": 4.81, "band_gap_eV": 0.0, "states_at_fermi_level_per_eV_per_atom": 0.64, "unenhanced_sommerfeld_coefficient_mJ_per_K2_per_mol_of_atoms": 1.51, "density_g_per_cm3": 9.39, "volume_Å3_per_atom": 23.94, "magnetic_order": "ferromagnetic", "kind_of_order_is_decided_in_this_method": false, "net_moment_μB_per_formula_unit": 1.36, "formation_energy_with_spin_orbit_eV_per_atom": -0.364, "band_gap_with_spin_orbit_eV": 0.0, "states_at_fermi_level_with_spin_orbit_per_eV_per_atom": 0.58, "dimensions_of_bonding": 3, "is_polar": false, "nearest_neighbours_Å": {"Zr–Zr": 2.93, "Zr–Bi": 2.95}, "neighbours": {"Zr1": "8 Zr (2 at 2.93 and 6 at 3.60 Å) and 6 Bi at 3.07 Å", "Zr2": "5 Bi (2 at 2.95, 1 at 3.13 and 2 at 3.14 Å) and 8 Zr (4 at 3.60 and 4 at 3.67 Å)", "Bi": "9 Zr at 2.95 to 3.14 Å"}, "shortest_distances_of_other_pairs_Å": {"Bi–Bi": 3.54}, "lowest_mixture_of_other_formulas": [{"formula": "Zr10Bi7", "space_group": "P-31m", "share_of_atoms": 0.531, "formation_energy_eV_per_atom": -0.463, "structure_is_by_analogy": true}, {"formula": "Zr2Bi", "space_group": "I4/mmm", "share_of_atoms": 0.469, "formation_energy_eV_per_atom": -0.416, "structure_is_by_analogy": true}], "energy_above_that_mixture_meV_per_atom": 39}, "structure": {"cell": {"a": 8.69, "c": 5.858}, "sites": [["Zr", "4d", "1/3", "2/3", 0], ["Zr", "6g", 0.255, 0, 0.25], ["Bi", "6g", 0.6146, 0, 0.25]], "relaxed_in": "r²SCAN", "before_relaxation": {"source": "a calculated one from the Materials Project", "space_group": "P6_3/mcm", "cell": {"a": 8.732, "c": 5.896}, "sites": [["Zr", "4d", "1/3", "2/3", 0], ["Zr", "6g", 0.2547, 0, 0.25], ["Bi", "6g", 0.6144, 0, 0.25]]}}, "notes_on_the_results": {"notes": ["Another structure of this formula, one built by analogy with a form of Zr₅Sb₃, in space group Pnma, lies 34 meV per atom below the crystal. That structure has a formation energy of −0.436 eV per atom and 24.1 Å³ per atom, and is listed with 32 atoms in its primitive cell. On its own mesh of k-points, that structure's gap is zero in r²SCAN.", "The magnetic order is undecided, since the lowest states are too close to rank with confidence. DFT often gives a metal weak moments that the real one lacks, so this one's may not be real."]}, "run_times": {"relaxation_and_ground_state": ["The learned potential PET-MAD, first guess at the structure, which DFT may not use (16 atoms): 14 s on 4 vCPUs (AMD EPYC).", "r²SCAN single point, 12 runs: from 12 s (16 atoms, 175 k-points, light settings) to 6.7 min (32 atoms, 162 k-points, spin-polarised) on 4 vCPUs, summing to 23 min.", "r²SCAN single point, 6 runs (spin-polarised, light settings): from 38 s (16 atoms, 175 k-points) to 2.6 min (32 atoms, 126 k-points) on 16 vCPUs (Intel Xeon), summing to 7.3 min.", "r²SCAN relaxation (16 atoms, 175 k-points, spin-polarised, 4 steps): 67 s on 4 vCPUs (Intel Xeon 6975P-C).", "r²SCAN single point with band energies (16 atoms, 324 k-points, bands at 78 k-points, spin-polarised): 24 s on 16 vCPUs (AMD EPYC).", "r²SCAN single point with density of states (16 atoms, 80 k-points, 640-point k-mesh for the density of states, spin-polarised): 15 s on 16 vCPUs (Intel Xeon).", "r²SCAN+SOC single point with density of states (16 atoms, 80 k-points, 640-point k-mesh for the density of states): 3.2 min on 4 vCPUs (Intel Xeon 6975P-C).", "Together these used 4.0 vCPU-hours."]}}